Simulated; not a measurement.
{"formula": "NaPb2OsO6", "space_group": "P2_1/c", "property": "relaxed structure and formation energy", "method": {"name": "r²SCAN", "program": "dft", "known_error": "On oxides and halides in our tests, it missed measured formation enthalpies by 0.07 eV per atom and volumes by 1% on average. Its competing phases and elements may have used any of our builds. Put on one zero, their energies agreed within 0.13 meV per atom in nine of ten, but about one magnetic run in fifty ended in another state."}, "notes": ["A learned potential took the relaxation's first steps, and DFT finished it. No distortion of lower symmetry was looked for, except any that an order of spins or orbitals brings, so the crystal may be unstable against one.", "The values with spin–orbit coupling rest on a further run, with no atom moved and the spins started along c. All the others leave it out. In our tests on four compounds of Pb, formation energies lay 0.12 eV per atom below measured enthalpies on average without the coupling, and 0.03 below with it.", "The hull is built from a list of measured and predicted phases of these elements, in the same method. Most of those were relaxed by a learned potential and then loosely by DFT, which in a few left the potential's cell as it was.", "In our tests the cohesive energies of 22 transition metals missed by 0.4 eV per atom on average, and a compound carries its elements' errors in proportion.", "Without spin–orbit coupling, which lowers free atoms of Tl, Pb, Bi and Po, the cohesive energy is too high.", "The states at the Fermi level are averaged over about 0.1 eV.", "A label such as O1 counts that element's sites, in the structure's order.", "The formation energy is relative to bcc Na, fcc Pb, hcp Os and O₂ molecules.", "Our list of phases has no other structure of this formula, so none was compared.", "Without a U, r²SCAN can turn an insulating oxide or halide with moments into a metal.", "The magnetic orders were compared without spin–orbit coupling, which is strong on Os, and can change which is lowest.", "r²SCAN can give a metal moments that are too large, or that the real one lacks, and can choose the wrong order."], "values": {"formation_energy_eV_per_atom": -1.339, "energy_above_hull_meV_per_atom": 0, "cohesive_energy_eV_per_atom": 4.53, "band_gap_eV": 0.0, "states_at_fermi_level_per_eV_per_atom": 0.28, "unenhanced_sommerfeld_coefficient_mJ_per_K2_per_mol_of_atoms": 0.67, "density_g_per_cm3": 8.81, "volume_Å3_per_atom": 13.64, "magnetic_order": "ferromagnetic", "kind_of_order_is_decided_in_this_method": true, "net_moment_μB_per_formula_unit": 1.0, "formation_energy_with_spin_orbit_eV_per_atom": -1.277, "band_gap_with_spin_orbit_eV": 0.0, "states_at_fermi_level_with_spin_orbit_per_eV_per_atom": 0.31, "dimensions_of_bonding": 3, "is_polar": false, "nearest_neighbours_Å": {"Os–O": 1.88, "Na–O": 2.33, "Pb–O": 2.39}, "neighbours": {"Na": "6 O (2 at 2.33, 2 at 2.34 and 2 at 2.40 Å) [NaO₆ octahedron, angles 84 to 96°]", "Pb": "8 O at 2.39 to 3.01 Å [1 more O at 3.36 Å]", "Os": "6 O (2 at 1.88 and 4 at 1.91 Å) [OsO₆ octahedron]", "O1": "1 Os at 1.91 Å, 1 Na at 2.33 Å and 3 Pb (1 at 2.45, 1 at 2.64 and 1 at 2.91 Å)", "O2": "1 Os at 1.88 Å, 1 Na at 2.40 Å and 3 Pb (1 at 2.54, 1 at 2.70 and 1 at 3.01 Å)", "O3": "1 Os at 1.91 Å, 1 Na at 2.34 Å and 2 Pb at 2.39 and 2.49 Å"}, "shortest_distances_of_other_pairs_Å": {"Na–Pb": 3.31, "Pb–Os": 3.42, "Pb–Pb": 3.94}, "lowest_mixture_of_other_formulas": [{"formula": "NaOsO4", "space_group": "I4_1/a", "share_of_atoms": 0.6, "formation_energy_eV_per_atom": -1.349, "structure_is_by_analogy": true}, {"formula": "PbO", "space_group": "P4/nmm", "share_of_atoms": 0.4, "formation_energy_eV_per_atom": -1.248, "structure_is_from": "the Materials Project"}], "energy_above_that_mixture_meV_per_atom": -30}, "structure": {"cell": {"a": 5.629, "b": 5.953, "c": 9.807, "beta": 123.88}, "sites": [["Na", "2a", 0, 0, 0], ["Pb", "4e", 0.2325, 0.0503, 0.7391], ["Os", "2d", 0.5, 0, 0.5], ["O", "4e", 0.184, 0.1696, 0.4657], ["O", "4e", 0.2767, 0.7392, 0.4425], ["O", "4e", 0.3706, 0.0463, 0.2765]], "relaxed_in": "r²SCAN", "before_relaxation": {"source": "a calculated one from the Alexandria database", "space_group": "P2_1/c", "cell": {"a": 5.721, "b": 6.036, "c": 9.951, "beta": 124.02}, "sites": [["Na", "2a", 0, 0, 0], ["Pb", "4e", 0.2278, 0.0494, 0.7381], ["Os", "2d", 0.5, 0, 0.5], ["O", "4e", 0.1836, 0.1716, 0.4622], ["O", "4e", 0.2694, 0.7412, 0.4345], ["O", "4e", 0.3816, 0.0522, 0.2795]]}}, "notes_on_the_results": {"notes": ["Through its 6 O, Na shares faces with 2 Pb, edges with 4 Pb, and corners with 2 Pb and 6 Os. Through its 8 O, Pb shares faces with 1 Na and 1 Os, edges with 2 Na, 4 Pb and 2 Os, and corners with 1 Na, 6 Pb and 1 Os. Through its 6 O, Os shares faces with 2 Pb, edges with 4 Pb, and corners with 6 Na and 2 Pb.", "The relaxed crystal is itself among the listed phases, one from Alexandria.", "It has no gap, as the valence and conduction bands overlap, by at least 0.69 eV.", "With spin–orbit coupling it has no gap, as the valence and conduction bands, of both spins together, overlap by at least 0.68 eV. Without it there is none, as they overlap by at least 0.69 eV. The two overlaps come from different k-points, so a change in them needn't all be the coupling's."]}, "run_times": {"relaxation_and_ground_state": ["The learned potential PET-MAD, first guess at the structure, which DFT may not use (20 atoms): 33 s on 4 vCPUs (AMD EPYC).", "r²SCAN single point, 2 runs (20 atoms): 19 s (72 k-points, light settings) and 31 s (36 k-points, spin-polarised) on 4 vCPUs (Intel Xeon).", "r²SCAN single point, 16 runs (spin-polarised): from 7 s (20 atoms, 72 k-points, light settings) to 2.8 min (80 atoms, 100 k-points) on 16 vCPUs, summing to 7.5 min.", "r²SCAN relaxation, 3 runs (spin-polarised): from 34 s (20 atoms, 150 k-points, 8 steps) to 2.8 min (40 atoms, 80 k-points, 10 steps) on 16 vCPUs, summing to 5.6 min.", "r²SCAN single point with band energies, 5 runs (20 atoms, 400 k-points, spin-polarised): from 34 s (bands at 35 k-points) to 62 s (bands at 15 k-points) on 16 vCPUs, summing to 3.5 min.", "r²SCAN single point with density of states (20 atoms, 80 k-points, 640-point k-mesh for the density of states, spin-polarised): 27 s on 16 vCPUs (Intel Xeon).", "r²SCAN+SOC single point with density of states (20 atoms, 80 k-points, 640-point k-mesh for the density of states): 88 s on 16 vCPUs (AMD EPYC).", "r²SCAN+SOC single point with band energies (20 atoms, 80 k-points, bands at 16 k-points): 81 s on 16 vCPUs (Intel Xeon).", "Together these used 5.4 vCPU-hours."]}}